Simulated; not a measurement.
{"title": "On amorphous GaF₃, one Ga atom takes 3 HCOO in exchange for the surface's halide", "sort": "ligand exchange", "process": "A model of a step in thermal atomic layer etching. Materials and reagents are varied systematically, so this pair needn't be a known or workable etch.", "surface": "amorphous GaF₃. The reacting atom is one of the top Ga atoms, chosen for its low coordination. It starts with 5 F as neighbours, of which 1 F is terminal.", "notation": "Each energy is that of its equation's right side less the left, so it's negative where energy is released. What isn't in square brackets is a gas.", "series": [{"series": "On fluorides and fluorinated surfaces, a metal atom takes 3 HCOO in exchange for the surface's halide", "what_changes": "the surface", "here": "amorphous GaF₃"}, {"series": "On surfaces of GaF₃, a metal atom takes 3 HCOO in exchange for the surface's halide", "what_changes": "the face or the site", "here": "amorphous GaF₃"}, {"series": "On amorphous GaF₃, one Ga atom takes 3 of an anionic ligand in exchange for the surface's halide", "what_changes": "the ligand", "here": "HCOO"}, {"series": "On amorphous GaF₃, one Ga atom takes one HCOO after another", "what_changes": "their number", "here": 3}, {"series": "On fluorides and fluorinated surfaces, a metal atom takes as many HCOO as its valence", "what_changes": "the surface", "here": "amorphous GaF₃"}], "method": {"slab": "The slab is the lowest of 16 melts that were quenched within about 25 ps by the learned potential PET-MAD with D3(BJ). Both its sides were relaxed in r²SCAN+rVV10 before its lowest atoms were held. For this record DFT relaxed all but the 37 held atoms of the slab's 96 (Ga₂₄F₇₂), in a periodic cell of 11.80 by 11.80 Å at 90° (1.39 nm²) that is 30 Å high.", "dft": "Plane-wave PAW DFT in our DFT code, with a cutoff of 570 eV (around which the plane waves fade out), the Γ point alone, Gaussian smearing of 0.02 eV and a dipole correction. Each gas is one molecule in a box, at the same cutoff. Structures were converged on r²SCAN+rVV10's own forces, to 0.03 eV/Å unless a doubt says otherwise, by our optimiser, in which a learned potential only chooses the next point. Each energy is then a single point with a search for lower electronic states, magnetic ones included. The values in HSE06-D3(BJ), rev-vdW-DF2, RPBE and ωB97M-V are such single points on r²SCAN+rVV10's structures, and not those methods' own minima or saddles. RPBE has no dispersion term, so can put a state that dispersion binds, as it does a large adsorbed molecule, far too high.", "search": "Each changed surface was searched with the potential PET-MAD-S 1.6, learned from r²SCAN without spin, with D3(BJ) added, in 432 to 672 relaxations from random starts, short hot dynamics, ligands placed anew and hops of anions. Only forms in which every ligand is whole and bonded to the reacting atom, and no other metal atom has moved by over 1.6 Å, were counted. Those counts include a deeper search, from new starts and with more moves of anions, for the surface with 2 HCOO on its Ga atom and 2 F fewer, the surface with 3 HCOO on its Ga atom and 3 F fewer and the surface without its Ga atom and 3 F. The vacancy was also searched without the limit on moves. Molecules' shapes and spins were searched with the learned potential OrbMol-v2. DFT relaxed the lowest one or few of each, and its own lowest is given. A lower form may exist."}, "known_errors": ["This sort missed our check against the temperatures at which chlorosilanes and TiCl₄ begin to etch fluoride powders, which tests only an order. Over 17 cases, the energy of an atom's whole removal from one flat face in r²SCAN+rVV10 put 28 of 38 like pairs (74%) in the measured order, where the mark was 75% and chance gives 50%. Those cases rest on seven slabs, and no other ligand or sort of surface was tested.", "A search with twice the effort and another seed led DFT to a form of one of the changed surfaces over 0.1 eV lower in 11 of 46 repeated cases (by up to 1.33 eV). Those repeats were made without any deeper search. On halides, slabs with 1.5 to 2.1 times the atoms changed 12 cases' energies by 0.076 eV on average (2.1% of their mean size), and by at most 0.22. VASP, on the same structures and where it found the same total moments, changed 26 cases' energies by 0.035 eV on average (1.3% of their mean size), and by at most 0.18. A finer k-mesh changed 24 cases' energies by 0.007 eV on average (0.2% of their mean size), and by at most 0.08.", "With two or more ligands on the atom, one search alone can miss a far lower form. ", "Molecules and crystals passed our check of the changes between like cases, against measured or tabulated enthalpies, which include the vibrations that these energies lack. r²SCAN+rVV10's mean errors, with their shares of the enthalpies' mean size, were 0.17 eV (5%) for 19 sublimations of halides, 0.10 eV (9%) for 13 gaseous dimers and adducts, 0.31 eV (33%) for 9 gas reactions that each exchange two to four F for Cl (half of it from InF₃ alone) and 0.33 eV (35%) for 4 reactions that form gaseous acetylacetonates. In the first two groups its values mostly lie above the enthalpies. On r²SCAN+rVV10's structures the four shares were 4, 8, 50 and 52% in HSE06-D3(BJ); 11, 10, 39 and 46% in rev-vdW-DF2; 43, 42, 41 and 53% in RPBE; 4, 5, 35 and 24% in ωB97M-V.", "Energies are electronic ones, extrapolated to no smearing, with no zero-point, thermal or entropy terms and no spin–orbit coupling. They hold for this slab and coverage, and the slab's size wasn't varied for this case.", "These are differences between minima. No barrier was calculated, nor any decomposition of the ligands, and each gas is the one written molecule, though some would condense or form larger ones."], "doubts": ["An amorphous surface has many unlike sites, and this is one site of one small model."], "values": [{"quantity": "energy to take up the last ligand from its acid", "definition": "[the surface with 2 HCOO on its Ga atom and 2 F fewer] + HCOOH → [the surface with 3 HCOO on its Ga atom and 3 F fewer] + HF", "eV": {"r²SCAN+rVV10": 0.08, "HSE06-D3(BJ)": 0.05, "rev-vdW-DF2": 0.08, "RPBE": 0.58, "ωB97M-V": 0.03}, "agreement": "The 4 methods with dispersion agree on the sign, and span 0.05 eV. RPBE, without dispersion, has the same sign as r²SCAN+rVV10."}, {"quantity": "energy for the atom to leave with its ligands", "definition": "[the surface with 3 HCOO on its Ga atom and 3 F fewer] → [the surface without its Ga atom and 3 F] + Ga(HCOO)₃", "eV": {"r²SCAN+rVV10": 3.02, "HSE06-D3(BJ)": 2.79, "rev-vdW-DF2": 2.37, "RPBE": 0.82, "ωB97M-V": 3.02}, "agreement": "The 4 methods with dispersion agree on the sign, and span 0.65 eV, or 22% of r²SCAN+rVV10's value. RPBE, without dispersion, has the same sign as r²SCAN+rVV10."}, {"quantity": "energy for the atom to leave as its plain halide", "definition": "[the starting surface] → [the surface without its Ga atom and 3 F] + GaF₃", "eV": {"r²SCAN+rVV10": 3.1, "HSE06-D3(BJ)": 2.78, "rev-vdW-DF2": 2.46, "RPBE": 1.69, "ωB97M-V": 2.98}, "agreement": "The 4 methods with dispersion agree on the sign, and span 0.64 eV, or 21% of r²SCAN+rVV10's value. RPBE, without dispersion, has the same sign as r²SCAN+rVV10."}, {"quantity": "energy of the whole removal from this site", "definition": "[the starting surface] + 3 HCOOH → [the surface without its Ga atom and 3 F] + Ga(HCOO)₃ + 3 HF", "eV": {"r²SCAN+rVV10": 2.37, "HSE06-D3(BJ)": 2.19, "rev-vdW-DF2": 1.93, "RPBE": 1.59, "ωB97M-V": 2.33}, "agreement": "The 4 methods with dispersion agree on the sign, and span 0.44 eV, or 19% of r²SCAN+rVV10's value. RPBE, without dispersion, has the same sign as r²SCAN+rVV10."}, {"quantity": "energy of the vacancy's healing", "definition": "[the surface without its Ga atom and 3 F] → [the surface without its Ga atom and 3 F, with its other metal atoms free to change sites]", "eV": {"HSE06-D3(BJ)": 0.04, "rev-vdW-DF2": -0.03, "RPBE": 0.35}}], "notes": ["The energies of leaving and removal are to the vacancy at the atom's own site. Adding the energy of healing gives them once its neighbours have moved."], "states": {"about": "All of these are r²SCAN+rVV10's, unless a key names another method. An atom's number is its place in the cell, and a bonded neighbour is any atom within about 1.3 times the sum of the covalent radii. A slab's gap and edges are those of the whole thin slab at its k-points, surface states and underside included, so they aren't the material's own. Where a molecule has no bound empty level, its LUMO is a state of its box. The dipole is the whole cell's, and is positive where its positive end is on top. Numbers differ from state to state. Positions are those of the reacting atom, its ligands and their bonded neighbours, or of the atoms around a vacancy, with the vacuum along +z.", "each": [{"state": "the starting surface", "formula": "Ga₂₄F₇₂", "bonded_neighbours_Å": {"Ga78": "F61 1.71, F7 1.83, F3 1.85, F26 1.97, F21 2.09"}, "bonds_that_tie_it_to_the_surface_Å": {"Ga78": [1.83, 1.85, 1.97, 2.09]}, "bader_charges_e": {"Ga78": 2.18}, "gap_eV": {"r²SCAN+rVV10": 4.3, "HSE06-D3(BJ)": 5.83}, "band_edges_from_the_vacuum_eV": {"r²SCAN+rVV10": {"highest_filled": -9.67, "lowest_empty": -5.37}, "HSE06-D3(BJ)": {"highest_filled": -10.86, "lowest_empty": -5.03}}, "dipole_e_Å": -0.21, "positions_Å": "F3 10.85 13.20 14.42; F7 8.50 12.63 12.60; F21 9.53 10.95 14.22; F26 8.63 14.87 13.99; F61 8.07 12.76 15.72; Ga78 9.02 12.97 14.32"}, {"state": "the surface with 2 HCOO on its Ga atom and 2 F fewer", "formula": "Ga₂₄C₂H₂O₄F₇₀", "other_starts_relaxed_by_dft_lie_higher_by_eV": [0.2], "bonded_neighbours_Å": {"Ga76": "F59 1.92, F3 1.93, F20 1.98, O95 1.94, O101 1.98, O99 2.03, C100 2.32"}, "bonds_that_tie_it_to_the_surface_Å": {"Ga76": [1.92, 1.93, 1.98]}, "ligands'_bonds_to_metal_atoms_Å": ["HCOO: O95–Ga76 1.94, O97–Ga90 1.87", "HCOO: O99–Ga76 2.03, C100–Ga76 2.32, O101–Ga76 1.98"], "rise_from_its_starting_place_Å": 0.45, "bader_charges_e": {"Ga76": 2.11, "O95": -1.23, "O97": -1.28, "O99": -1.21, "O101": -1.22, "sum over the ligands": -1.26}, "gap_eV": {"r²SCAN+rVV10": 3.93, "HSE06-D3(BJ)": 5.24}, "dipole_e_Å": 0.39}, {"state": "the surface with 3 HCOO on its Ga atom and 3 F fewer", "formula": "Ga₂₄C₃H₃O₆F₆₉", "other_starts_relaxed_by_dft_lie_higher_by_eV": [0.1, 0.1, 0.17, 0.23], "bonded_neighbours_Å": {"Ga75": "F58 1.74, F3 1.92, O96 1.94, O98 1.96, O102 1.97"}, "bonds_that_tie_it_to_the_surface_Å": {"Ga75": [1.92]}, "ligands'_bonds_to_metal_atoms_Å": ["HCOO: O94–Ga90 1.86, O96–Ga75 1.94", "HCOO: O98–Ga75 1.96, O100–Ga92 1.90", "HCOO: O102–Ga75 1.97, O104–Ga89 1.89"], "rise_from_its_starting_place_Å": 1.47, "bader_charges_e": {"Ga75": 2.12, "O94": -1.26, "O96": -1.25, "O98": -1.25, "O100": -1.25, "O102": -1.22, "O104": -1.25, "sum over the ligands": -1.92}, "gap_eV": {"r²SCAN+rVV10": 4.27, "HSE06-D3(BJ)": 5.57}, "band_edges_from_the_vacuum_eV": {"r²SCAN+rVV10": {"highest_filled": -8.9, "lowest_empty": -4.64}, "HSE06-D3(BJ)": {"highest_filled": -9.84, "lowest_empty": -4.26}}, "dipole_e_Å": 0.32, "positions_Å": "F3 11.15 12.96 14.59; F58 10.80 13.62 17.28; Ga75 9.96 13.88 15.79; Ga89 7.16 15.99 12.77; Ga90 10.28 9.83 12.95; Ga92 10.15 18.03 12.82; O94 9.67 10.74 14.46; C95 8.65 11.45 14.69; O96 8.66 12.50 15.39; H97 7.67 11.11 14.34; O98 10.64 15.48 14.89; C99 10.62 16.64 15.34; O100 10.36 17.69 14.67; H101 10.82 16.82 16.41; O102 8.42 14.92 16.43; C103 7.72 15.44 15.53; O104 8.05 15.35 14.31; H105 6.82 15.99 15.82"}, {"state": "HCOOH", "formula": "CH₂O₂", "bonded_neighbours_Å": {"H1": "O2 0.97"}, "bader_charges_e": {"H1": 0.59, "O4": -1.21}}, {"state": "HF", "formula": "HF", "bonded_neighbours_Å": {"H1": "F2 0.92"}, "bader_charges_e": {"H1": 0.72, "F2": -0.72}}, {"state": "the surface without its Ga atom and 3 F", "formula": "Ga₂₃F₆₉", "other_starts_relaxed_by_dft_lie_higher_by_eV": [0.23, 0.3, 0.41, 0.44], "bonded_neighbours_Å": {"F7": "Ga89 1.86, Ga78 1.90", "Ga89": "F20 1.72, F7 1.86, F27 1.88, F69 1.89, F19 1.99", "F20": "Ga89 1.72", "Ga85": "F19 1.84, F14 1.89, F2 1.89, F27 1.91, F42 1.91, F36 1.92", "F58": "Ga88 1.86, Ga91 2.01", "Ga88": "F58 1.86, F56 1.89, F51 1.90, F52 1.90, F45 1.91, F43 1.96", "Ga92": "F10 1.86, F34 1.87, F14 1.88, F21 1.88, F68 1.89, F35 1.91", "Ga91": "F3 1.72, F35 1.82, F56 1.90, F9 1.92, F58 2.01"}, "gap_eV": {"r²SCAN+rVV10": 4.92, "HSE06-D3(BJ)": 6.46}, "dipole_e_Å": 0.08, "positions_Å": "F7 -3.28 12.75 12.70; F20 -2.81 10.22 14.37; F58 -3.28 16.38 13.69; Ga85 0.28 12.53 12.82; Ga88 -4.76 16.15 12.58; Ga89 -2.33 11.18 13.03; Ga91 -2.24 17.69 12.59; Ga92 -0.26 15.35 10.89"}, {"state": "Ga(HCOO)₃", "formula": "GaC₃H₃O₆", "bonded_neighbours_Å": {"Ga1": "O8 2.01, O6 2.01, O12 2.01, O10 2.01, O4 2.01, O2 2.01, C7 2.33, C11 2.33, C3 2.33"}, "bader_charges_e": {"Ga1": 1.97, "O2": -1.22, "O4": -1.22, "O6": -1.22, "O8": -1.22, "O10": -1.22, "O12": -1.22}, "homo_lumo_gap_eV": {"r²SCAN+rVV10": 6.27, "HSE06-D3(BJ)": 7.65}, "positions_Å": "Ga1 7.76 9.07 8.92; O2 6.65 8.70 10.56; C3 6.98 9.84 10.98; O4 7.74 10.56 10.27; H5 6.62 10.21 11.95; O6 7.95 7.19 8.23; C7 9.07 7.14 8.82; O8 9.47 8.15 9.47; H9 9.68 6.24 8.78; O10 8.43 10.08 7.32; C11 7.23 10.22 6.97; O12 6.31 9.73 7.69; H13 6.98 10.76 6.05"}, {"state": "GaF₃", "formula": "GaF₃", "bonded_neighbours_Å": {"Ga1": "F4 1.72, F2 1.72, F3 1.72"}, "bader_charges_e": {"Ga1": 2.07, "F4": -0.69}}, {"state": "the surface without its Ga atom and 3 F, with its other metal atoms free to change sites", "formula": "Ga₂₃F₆₉", "other_starts_relaxed_by_dft_lie_higher_by_eV": [0.0, 0.36, 0.37, 0.51], "bonded_neighbours_Å": {"F3": "Ga85 1.89, Ga89 1.92", "F7": "Ga89 1.87, Ga78 1.89", "Ga89": "F20 1.72, F7 1.87, F36 1.90, F3 1.92, F69 1.92", "F20": "Ga89 1.72", "F58": "Ga88 1.88, Ga91 1.97", "Ga88": "F58 1.88, F51 1.88, F56 1.90, F45 1.91, F52 1.92, F43 1.93", "Ga79": "F36 1.85, F32 1.90, F48 1.90, F33 1.91, F19 1.94, F27 2.00", "Ga92": "F34 1.86, F10 1.87, F21 1.87, F14 1.88, F68 1.88, F35 1.92"}, "gap_eV": {"r²SCAN+rVV10": 4.79, "HSE06-D3(BJ)": 6.33}, "dipole_e_Å": 0.28}]}, "run_times": ["r²SCAN+rVV10 relaxation in our DFT code, with the learned potential PET-MAD choosing the steps, 20 runs (92 to 105 atoms): 38 to 226 s each on 16 vCPUs (AMD EPYC, Intel Xeon).", "r²SCAN+rVV10 single point in our DFT code, with a search for lower electronic states, 20 runs (92 to 105 atoms): 47 to 326 s each on 16 vCPUs (AMD EPYC, AMD EPYC 9755, Intel Xeon, Intel Xeon 6975P-C).", "search for low forms with the learned potential PET-MAD and D3(BJ), 10 runs (92 to 105 atoms): 810 to 5,409 s each on 16 vCPUs (AMD EPYC, Intel Xeon).", "rev-vdW-DF2 single point in our DFT code, with a search for lower electronic states, 5 runs (92 to 105 atoms): 33 to 86 s each on 16 vCPUs (AMD EPYC, Intel Xeon, Intel Xeon 6975P-C).", "RPBE single point in our DFT code, with a search for lower electronic states, 5 runs (92 to 105 atoms): 43 to 85 s each on 16 vCPUs (Intel Xeon, Intel Xeon 6975P-C).", "HSE06-D3(BJ) single point in our DFT code, with a search for lower electronic states, 5 runs (92 to 105 atoms): 14 to 27 s each on one H100.", "ωB97M-V single point in our DFT code, with a search for lower electronic states, 5 runs (92 to 105 atoms): 26 to 55 s each on one H100.", "search for a molecule's low forms with the learned potential OrbMol-v2, 4 runs (2 to 13 atoms): 11 to 34 s each on 8 vCPUs (AMD EPYC).", "r²SCAN+rVV10 relaxation of a molecule in our DFT code, with the learned potential OrbMol-v2 choosing the steps, 4 runs (2 to 13 atoms): 12 to 56 s each on 16 vCPUs (AMD EPYC).", "r²SCAN+rVV10 single point of a molecule in our DFT code, with a search for lower electronic states, 3 runs (2 to 5 atoms): 29 to 40 s each on 8 vCPUs (AMD EPYC).", "rev-vdW-DF2 single point of a molecule in our DFT code, with a search for lower electronic states, 3 runs (2 to 5 atoms): 18 to 21 s each on 8 vCPUs (AMD EPYC).", "RPBE single point of a molecule in our DFT code, with a search for lower electronic states, 3 runs (2 to 5 atoms): 9 to 13 s each on 8 vCPUs (AMD EPYC).", "HSE06-D3(BJ) single point of a molecule in our DFT code, with a search for lower electronic states, 3 runs (2 to 5 atoms): 19 to 28 s each on 8 vCPUs (AMD EPYC).", "ωB97M-V single point of a molecule in our DFT code, with a search for lower electronic states, 3 runs (2 to 5 atoms): 61 to 72 s each on 8 vCPUs (AMD EPYC).", "r²SCAN+rVV10 single point of a molecule in our DFT code, with a search for lower electronic states (13 atoms): 42 s on 16 vCPUs (AMD EPYC).", "rev-vdW-DF2 single point of a molecule in our DFT code, with a search for lower electronic states (13 atoms): 32 s on 16 vCPUs (AMD EPYC).", "RPBE single point of a molecule in our DFT code, with a search for lower electronic states (13 atoms): 22 s on 16 vCPUs (AMD EPYC).", "HSE06-D3(BJ) single point of a molecule in our DFT code, with a search for lower electronic states (13 atoms): 11 s on one H100.", "ωB97M-V single point of a molecule in our DFT code, with a search for lower electronic states (13 atoms): 21 s on one H100."]}